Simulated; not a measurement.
{"formula": "Ba4PaPu3O12", "space_group": "C2/m", "property": "magnetic ground state among collinear orders", "method": {"name": "r²SCAN", "program": "dft", "known_error": "On compounds of Ce, Yb and the actinides in our tests, it told rightly whether a magnet has a net moment or is an antiferromagnet in 29 of 41, and gave moments to 30 of 43 that have no magnetic order."}, "notes": ["The moments are spins alone, and a site's is that within a sphere whose radius is about 0.4 of its atom's shortest bond.", "A label such as Pu2 counts that element's sites, in the structure's order.", "The values with spin–orbit coupling rest on a further run, with no atom moved and the spins started along c. All the others leave it out. A small change in an actinide's spin doesn't show that the coupling matters little.", "Few compounds of Pa have been made, so a missing competing phase is likelier than usual.", "A partly filled 5f shell has several states in r²SCAN, and a calculation can end in one that is up to 0.1 eV per atom above the lowest, with another gap and another ranking of the magnetic orders. An order of the 5f electrons can distort a crystal far more here than it really does: in our tests it strained a cubic one by 3.5%.", "The moments on plutonium are the spins alone, without the orbital moment, which opposes the spin and is usually as large or larger. The real moments on plutonium, and their order, may be quite different, or they may vanish.", "r²SCAN can give a metal moments that are too large, or that the real one lacks, and can choose the wrong order."], "caution": "Some of these results are doubtful; see the notes after them.", "values": {"magnetic_order": "antiferromagnetic", "kind_of_order_is_decided_in_this_method": false, "net_moment_μB_per_formula_unit": 0.0, "site_moments_μB": {"Pu2": [3.77, -3.77], "Pu1": [3.91, -3.91], "O4": [0.06, -0.06]}, "with_spin_orbit": {"sizes_of_spin_moments_μB": {"Pu": {"from": 3.57, "to": 3.74}}}, "without_it_on_the_same_k_points": {"sizes_of_spin_moments_μB": {"Pu": {"from": 3.77, "to": 3.91}}}, "list_of_orders": [{"order": "parallel spins", "energy_meV_per_magnetic_atom": 0}, {"order": "the ground state's order (spins opposed in 1/3 of the Pu–Pu pairs at 4.44 Å, 2/3 at 6.25 Å and 2/3 at 6.30 Å)", "energy_meV_per_magnetic_atom": 4.0}, {"order": "spins opposed in 1/3 of the Pu–Pu pairs at 4.44 Å, 1/3 at 6.25 Å and 2/3 at 6.30 Å", "energy_meV_per_magnetic_atom": 11.1}, {"order": "spins opposed in 2/3 of the Pu–Pu pairs at 4.44 Å, 2/3 at 6.25 Å and 2/3 at 6.30 Å", "energy_meV_per_magnetic_atom": 19.0}, {"order": "spins opposed in all of the Pu–Pu pairs at 4.44 Å, none at 6.25 Å and none at 6.30 Å", "energy_meV_per_magnetic_atom": 61}]}, "structure": {"cell": {"a": 8.789, "b": 12.481, "c": 7.642, "beta": 124.8}, "sites": [["Ba", "2a", 0, 0, 0], ["Ba", "2b", 0, 0.5, 0], ["Ba", "4f", 0.25, 0.25, 0.5], ["Pa", "2c", 0, 0, 0.5], ["Pu", "2d", 0, 0.5, 0.5], ["Pu", "4e", 0.25, 0.25, 0], ["O", "4g", 0, 0.284, 0], ["O", "4i", 0.2792, 0, 0.5754], ["O", "8j", 0.0762, 0.1234, 0.7386], ["O", "8j", 0.1605, 0.373, 0.7484]], "relaxed_in": "r²SCAN", "starting_structure": "a calculated one from the Alexandria database"}, "ground_state": {"method": "r²SCAN", "program": "dft", "energy_above_hull_meV_per_atom": 14}, "notes_on_the_results": {"notes": ["By their coarse meshes of k-points, the list's energies can be several meV off.", "The crystal's relaxation began in space group Im-3m with 20 atoms in the primitive cell, and didn't keep that symmetry.", "The magnetic order is undecided, since the states that were compared may fill their orbitals differently. The values are for the one that ends lowest. Spins are opposed in all of the Pu2–Pu2 pairs at 4.39 Å and in none of the Pu1–Pu2 pairs at 4.43 Å. The pairs that O bridges at over 140° are Pu–O–Pu at 4.39 Å (158°), all opposed; and Pu–O–Pu at 4.43 Å (164°), all parallel.", "This is the lowest state found from 18 collinear starts. The list's distances and energies, per Pu, are from rougher runs with fewer k-points, on one structure from earlier in the search, far from the final one. With the two compared states relaxed and with the full k-points, this state lies 197 meV per Pu below parallel spins. The list leaves out further states, from +26 up.", "This order ends lower than in the list, after a relaxation that strains the crystal by up to 1.5% and shifts atoms by up to 0.45 Å.", "The starting structure's symmetry leaves electrons in a partly filled degenerate level, so strains that split it were tried too, and led to this state. Parallel spins weren't found with it split alike, so the difference between the two isn't a coupling of spins alone.", "Spin–orbit coupling, which the search of orders leaves out, splits an f shell's levels by itself, so the real crystal may gain nothing by distorting.", "The ground state's Fermi level lies about 0.2 eV above a gap of about 0.7 eV, with 2 electrons between them for every 40 atoms. r²SCAN puts the filled 5f levels of protactinium and plutonium too high and the empty ones too low, which can close a gap. Such salts are usually insulators, so the real crystal may well have a gap."]}}